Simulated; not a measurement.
{"material": "amorphous Hf₀.₈Mg₀.₂O₁.₁N₀.₄₇ on 4H-SiC", "family": "amorphous insulators on GaN and silicon carbide", "design": {"channel": "4H-SiC", "host": "Hf", "guest": "Mg", "share": 0.2, "nitrogen": 0.3}, "what": "one periodic stack of amorphous Hf₀.₈Mg₀.₂O₁.₁N₀.₄₇ and 4H-SiC(0001), with two interfaces", "formula": "Hf32Mg8C120H24N22O51Si120", "method": "Quenched from the melt with the learned potential PET-MAD, and partly relaxed in r²SCAN with the channel's inner planes held. The barriers use this stack's line-up, HSE06 edges for the channel, and dielectric-dependent PBE0 edges for the vibrating glass. The channel is two mirrored halves, whose backs are capped with hydrogen and face each other across a gap.", "check_against_measurements": {"summary": "Barriers for holes were compared with 18 photoemission values from three groups, mostly of simple oxides on GaN. A change of insulator within one group's values was 0.63 eV off, against 1.03 eV for predicting no change, but among the metal oxides alone it was hardly better than predicting no change. Barriers for electrons failed the same check (1.6 eV off, no better than no change), and oxynitrides, the interface's own dipole and the other properties are unchecked.", "properties": {"barrier for holes": {"bar": "missed, with an error in a change of 0.63 eV, where 0.5 was allowed and predicting no change gives 1.03", "least_change_taken_as_resolved": "0.65 eV"}}, "failed": {"barrier for electrons": "an error in a change of 1.63 eV, against a bar of 0.50 and 1.60 for predicting no change"}}, "known_limit": "Against 12 measured cases on GaN and SiC, ten of this method's conduction edges were within about 0.8 eV, as often high as low. MgO's was about 3 eV too low, and that of an oxide of Al and Ti 1.5 eV too high. So a change in the barrier for electrons between insulators was no better than predicting none.", "caveats": ["By our own rule, a cell is partly crystallised if its cations' strongest Bragg peak is over half a perfect crystal's. Glassy ones have 0.15 to 0.4 of it, and some lie between.", "The hybrid's gaps of these glasses can miss those of real films by about 2 eV either way. Silica's is 9.9 eV against a measured 8.9 (Afanas'ev and Stesmans, 2000), and MgO's barriers on GaN are 2.3 eV for holes and 0.1 for electrons, against a measured 1.2 and 2.8 (Supardan and colleagues, 2019)."], "against_photoemission": "This very pair wasn't compared. In the check's HfO₂ on 4H-SiC, the insulator's conduction edge over the channel's valence edge is 0.23 eV above one group's measured value, and the barrier for holes is 0.57 eV above one group's measured value. Nitrogen moves the valence edge, and this design may miss by another amount.", "quench_ps": 13.8, "partly_crystallised": false, "strongest_bragg_peak_of_the_cations": 0.421, "barriers_ev": {"electrons": 0.037, "holes": 1.311}, "r2scan_gap_at_one_k_point_ev": 1.986, "largest_force_left_ev_angstrom": 0.181, "structure_from_learned_potential": {"lattice_angstrom": [[9.228, 5.328, 0.0], [-9.228, 5.328, 0.0], [0.0, 0.0, 43.8]], "sites_fractional": [["Si", 0.0043, 0.5073, 0.6259], ["Si", 0.1668, 0.838, 0.6269], ["Si", 0.0021, 0.0067, 0.6252], ["Si", 0.166, 0.3376, 0.6265], ["Si", 0.3328, 0.6742, 0.6281], ["Si", 0.3348, 0.1725, 0.6257], ["Si", 0.5007, 0.5075, 0.625], ["Si", 0.6658, 0.838, 0.6253], ["Si", 0.5004, 0.0058, 0.6262], ["Si", 0.6678, 0.3401, 0.626], ["Si", 0.8366, 0.6743, 0.6237], ["Si", 0.8349, 0.1731, 0.6255], ["C", 0.1686, 0.6729, 0.6113], ["C", 0.3353, 0.0054, 0.6119], ["C", 0.1682, 0.1723, 0.6118], ["C", 0.3321, 0.5048, 0.6126], ["C", 0.5005, 0.8392, 0.6119], ["C", 0.5012, 0.3394, 0.6115], ["C", 0.6676, 0.6728, 0.6108], ["C", 0.8338, 0.0049, 0.612], ["C", 0.6674, 0.1719, 0.6121], ["C", 0.8345, 0.5049, 0.6113], ["C", 0.0021, 0.8407, 0.611], ["C", 0.0008, 0.3365, 0.6114], ["Si", 0.1673, 0.6679, 0.5687], ["Si", 0.3338, 0.0005, 0.5686], ["Si", 0.167, 0.1677, 0.5683], ["Si", 0.3325, 0.5008, 0.5688], ["Si", 0.4994, 0.8342, 0.5686], ["Si", 0.5003, 0.3343, 0.5683], ["Si", 0.6665, 0.6677, 0.5679], ["Si", 0.8333, 0.0008, 0.5682], ["Si", 0.6666, 0.1674, 0.5684], ["Si", 0.8336, 0.5007, 0.5682], ["Si", 0.0008, 0.8346, 0.5681], ["Si", 0.0003, 0.3338, 0.5683], ["C", 0.1667, 0.5, 0.5539], ["C", 0.3333, 0.8333, 0.5539], ["C", 0.1667, 1.0, 0.5539], ["C", 0.3333, 0.3333, 0.5539], ["C", 0.5, 0.6667, 0.5539], ["C", 0.5, 0.1667, 0.5539], ["C", 0.6667, 0.5, 0.5539], ["C", 0.8333, 0.8333, 0.5539], ["C", 0.6667, 1.0, 0.5539], ["C", 0.8333, 0.3333, 0.5539], ["C", 0.0, 0.6667, 0.5539], ["C", 0.0, 0.1667, 0.5539], ["Si", 0.1667, 0.5, 0.5107], ["Si", 0.3333, 0.8333, 0.5107], ["Si", 0.1667, 1.0, 0.5107], ["Si", 0.3333, 0.3333, 0.5107], ["Si", 0.5, 0.6667, 0.5107], ["Si", 0.5, 0.1667, 0.5107], ["Si", 0.6667, 0.5, 0.5107], ["Si", 0.8333, 0.8333, 0.5107], ["Si", 0.6667, 1.0, 0.5107], ["Si", 0.8333, 0.3333, 0.5107], ["Si", 0.0, 0.6667, 0.5107], ["Si", 0.0, 0.1667, 0.5107], ["C", 0.1667, 0.6667, 0.4963], ["C", 0.3333, 0.0, 0.4963], ["C", 0.1667, 0.1667, 0.4963], ["C", 0.3333, 0.5, 0.4963], ["C", 0.5, 0.8333, 0.4963], ["C", 0.5, 0.3333, 0.4963], ["C", 0.6667, 0.6667, 0.4963], ["C", 0.8333, 0.0, 0.4963], ["C", 0.6667, 0.1667, 0.4963], ["C", 0.8333, 0.5, 0.4963], ["C", 0.0, 0.8333, 0.4963], ["C", 0.0, 0.3333, 0.4963], ["Si", 0.1667, 0.6667, 0.4532], ["Si", 0.3333, 0.0, 0.4532], ["Si", 0.1667, 0.1667, 0.4532], ["Si", 0.3333, 0.5, 0.4532], ["Si", 0.5, 0.8333, 0.4532], ["Si", 0.5, 0.3333, 0.4532], ["Si", 0.6667, 0.6667, 0.4532], ["Si", 0.8333, 0.0, 0.4532], ["Si", 0.6667, 0.1667, 0.4532], ["Si", 0.8333, 0.5, 0.4532], ["Si", 0.0, 0.8333, 0.4532], ["Si", 0.0, 0.3333, 0.4532], ["C", 1.0, 0.5, 0.439], ["C", 0.1667, 0.8333, 0.439], ["C", 0.0, 0.0, 0.439], ["C", 0.1667, 0.3333, 0.439], ["C", 0.3333, 0.6667, 0.439], ["C", 0.3333, 0.1667, 0.439], ["C", 0.5, 0.5, 0.439], ["C", 0.6667, 0.8333, 0.439], ["C", 0.5, 1.0, 0.439], ["C", 0.6667, 0.3333, 0.439], ["C", 0.8333, 0.6667, 0.439], ["C", 0.8333, 0.1667, 0.439], ["Si", 1.0, 0.5, 0.3957], ["Si", 0.1667, 0.8333, 0.3957], ["Si", 0.0, 0.0, 0.3957], ["Si", 0.1667, 0.3333, 0.3957], ["Si", 0.3333, 0.6667, 0.3957], ["Si", 0.3333, 0.1667, 0.3957], ["Si", 0.5, 0.5, 0.3957], ["Si", 0.6667, 0.8333, 0.3957], ["Si", 0.5, 1.0, 0.3957], ["Si", 0.6667, 0.3333, 0.3957], ["Si", 0.8333, 0.6667, 0.3957], ["Si", 0.8333, 0.1667, 0.3957], ["C", 0.1667, 0.6667, 0.3813], ["C", 0.3333, 0.0, 0.3813], ["C", 0.1667, 0.1667, 0.3813], ["C", 0.3333, 0.5, 0.3813], ["C", 0.5, 0.8333, 0.3813], ["C", 0.5, 0.3333, 0.3813], ["C", 0.6667, 0.6667, 0.3813], ["C", 0.8333, 0.0, 0.3813], ["C", 0.6667, 0.1667, 0.3813], ["C", 0.8333, 0.5, 0.3813], ["C", 0.0, 0.8333, 0.3813], ["C", 0.0, 0.3333, 0.3813], ["H", 0.1667, 0.6667, 0.3569], ["H", 0.3333, 0.0, 0.3569], ["H", 0.1667, 0.1667, 0.3569], ["H", 0.3333, 0.5, 0.3569], ["H", 0.5, 0.8333, 0.3569], ["H", 0.5, 0.3333, 0.3569], ["H", 0.6667, 0.6667, 0.3569], ["H", 0.8333, 0.0, 0.3569], ["H", 0.6667, 0.1667, 0.3569], ["H", 0.8333, 0.5, 0.3569], ["H", 0.0, 0.8333, 0.3569], ["H", 0.0, 0.3333, 0.3569], ["Si", 0.9945, 0.495, 0.9982], ["Si", 0.1629, 0.8309, 0.9999], ["Si", 0.9977, 0.9973, 0.9983], ["Si", 0.1639, 0.3303, 0.9992], ["Si", 0.3333, 0.6669, 0.0003], ["Si", 0.3319, 0.164, 0.9999], ["Si", 0.4952, 0.4958, 0.9992], ["Si", 0.6675, 0.8331, 0.9991], ["Si", 0.4963, 0.9963, 0.0002], ["Si", 0.6609, 0.3303, 0.9994], ["Si", 0.8305, 0.663, 0.0007], ["Si", 0.8331, 0.1651, 0.9992], ["C", 0.1637, 0.6638, 0.0132], ["C", 0.3304, 0.9968, 0.0143], ["C", 0.1642, 0.1637, 0.0131], ["C", 0.3303, 0.4986, 0.0138], ["C", 0.4996, 0.8319, 0.0142], ["C", 0.4967, 0.3308, 0.0145], ["C", 0.6641, 0.6642, 0.0139], ["C", 0.8334, 0.999, 0.0138], ["C", 0.6643, 0.1644, 0.0131], ["C", 0.8299, 0.4963, 0.0137], ["C", 0.9971, 0.8314, 0.0138], ["C", 0.9982, 0.3317, 0.0139], ["Si", 0.166, 0.6659, 0.0571], ["Si", 0.3329, 0.9995, 0.0575], ["Si", 0.1659, 0.1661, 0.057], ["Si", 0.3327, 0.4998, 0.0572], ["Si", 0.5, 0.833, 0.0575], ["Si", 0.4996, 0.333, 0.0574], ["Si", 0.6662, 0.6663, 0.0572], ["Si", 0.8337, 0.9999, 0.0571], ["Si", 0.6663, 0.1664, 0.057], ["Si", 0.8327, 0.4992, 0.0573], ["Si", 0.9994, 0.8333, 0.0573], ["Si", 0.9998, 0.3332, 0.0571], ["C", 0.1667, 0.5, 0.0717], ["C", 0.3333, 0.8333, 0.0717], ["C", 0.1667, 1.0, 0.0717], ["C", 0.3333, 0.3333, 0.0717], ["C", 0.5, 0.6667, 0.0717], ["C", 0.5, 0.1667, 0.0717], ["C", 0.6667, 0.5, 0.0717], ["C", 0.8333, 0.8333, 0.0717], ["C", 0.6667, 1.0, 0.0717], ["C", 0.8333, 0.3333, 0.0717], ["C", 0.0, 0.6667, 0.0717], ["C", 0.0, 0.1667, 0.0717], ["Si", 0.1667, 0.5, 0.115], ["Si", 0.3333, 0.8333, 0.115], ["Si", 0.1667, 1.0, 0.115], ["Si", 0.3333, 0.3333, 0.115], ["Si", 0.5, 0.6667, 0.115], ["Si", 0.5, 0.1667, 0.115], ["Si", 0.6667, 0.5, 0.115], ["Si", 0.8333, 0.8333, 0.115], ["Si", 0.6667, 1.0, 0.115], ["Si", 0.8333, 0.3333, 0.115], ["Si", 0.0, 0.6667, 0.115], ["Si", 0.0, 0.1667, 0.115], ["C", 0.1667, 0.6667, 0.1294], ["C", 0.3333, 0.0, 0.1294], ["C", 0.1667, 0.1667, 0.1294], ["C", 0.3333, 0.5, 0.1294], ["C", 0.5, 0.8333, 0.1294], ["C", 0.5, 0.3333, 0.1294], ["C", 0.6667, 0.6667, 0.1294], ["C", 0.8333, 0.0, 0.1294], ["C", 0.6667, 0.1667, 0.1294], ["C", 0.8333, 0.5, 0.1294], ["C", 0.0, 0.8333, 0.1294], ["C", 0.0, 0.3333, 0.1294], ["Si", 0.1667, 0.6667, 0.1725], ["Si", 0.3333, 0.0, 0.1725], ["Si", 0.1667, 0.1667, 0.1725], ["Si", 0.3333, 0.5, 0.1725], ["Si", 0.5, 0.8333, 0.1725], ["Si", 0.5, 0.3333, 0.1725], ["Si", 0.6667, 0.6667, 0.1725], ["Si", 0.8333, 0.0, 0.1725], ["Si", 0.6667, 0.1667, 0.1725], ["Si", 0.8333, 0.5, 0.1725], ["Si", 0.0, 0.8333, 0.1725], ["Si", 0.0, 0.3333, 0.1725], ["C", 1.0, 0.5, 0.1867], ["C", 0.1667, 0.8333, 0.1867], ["C", 0.0, 0.0, 0.1867], ["C", 0.1667, 0.3333, 0.1867], ["C", 0.3333, 0.6667, 0.1867], ["C", 0.3333, 0.1667, 0.1867], ["C", 0.5, 0.5, 0.1867], ["C", 0.6667, 0.8333, 0.1867], ["C", 0.5, 1.0, 0.1867], ["C", 0.6667, 0.3333, 0.1867], ["C", 0.8333, 0.6667, 0.1867], ["C", 0.8333, 0.1667, 0.1867], ["Si", 1.0, 0.5, 0.2299], ["Si", 0.1667, 0.8333, 0.2299], ["Si", 0.0, 0.0, 0.2299], ["Si", 0.1667, 0.3333, 0.2299], ["Si", 0.3333, 0.6667, 0.2299], ["Si", 0.3333, 0.1667, 0.2299], ["Si", 0.5, 0.5, 0.2299], ["Si", 0.6667, 0.8333, 0.2299], ["Si", 0.5, 1.0, 0.2299], ["Si", 0.6667, 0.3333, 0.2299], ["Si", 0.8333, 0.6667, 0.2299], ["Si", 0.8333, 0.1667, 0.2299], ["C", 0.1667, 0.6667, 0.2443], ["C", 0.3333, 0.0, 0.2443], ["C", 0.1667, 0.1667, 0.2443], ["C", 0.3333, 0.5, 0.2443], ["C", 0.5, 0.8333, 0.2443], ["C", 0.5, 0.3333, 0.2443], ["C", 0.6667, 0.6667, 0.2443], ["C", 0.8333, 0.0, 0.2443], ["C", 0.6667, 0.1667, 0.2443], ["C", 0.8333, 0.5, 0.2443], ["C", 0.0, 0.8333, 0.2443], ["C", 0.0, 0.3333, 0.2443], ["H", 0.1667, 0.6667, 0.2688], ["H", 0.3333, 0.0, 0.2688], ["H", 0.1667, 0.1667, 0.2688], ["H", 0.3333, 0.5, 0.2688], ["H", 0.5, 0.8333, 0.2688], ["H", 0.5, 0.3333, 0.2688], ["H", 0.6667, 0.6667, 0.2688], ["H", 0.8333, 0.0, 0.2688], ["H", 0.6667, 0.1667, 0.2688], ["H", 0.8333, 0.5, 0.2688], ["H", 0.0, 0.8333, 0.2688], ["H", 0.0, 0.3333, 0.2688], ["O", 0.8284, 0.1687, 0.6645], ["N", 0.4676, 0.8648, 0.7881], ["O", 0.2176, 0.2163, 0.7242], ["O", 0.1544, 0.3283, 0.665], ["O", 0.9856, 0.1988, 0.8967], ["N", 0.9387, 0.6254, 0.9036], ["Hf", 0.6788, 0.5314, 0.6884], ["Hf", 0.8778, 0.0558, 0.9294], ["N", 0.0033, 0.4956, 0.6639], ["Hf", 0.4785, 0.2056, 0.6952], ["O", 0.1744, 0.6869, 0.7862], ["N", 0.5724, 0.7508, 0.84], ["Hf", 0.5665, 0.071, 0.8803], ["O", 0.5099, 0.8614, 0.722], ["N", 0.9886, 0.4883, 0.9586], ["N", 0.4085, 0.856, 0.8923], ["O", 0.996, 0.3252, 0.7161], ["Hf", 0.5185, 0.8508, 0.934], ["O", 0.9, 0.6707, 0.7768], ["Hf", 0.3901, 0.6659, 0.8738], ["Mg", 0.9468, 0.7926, 0.8161], ["O", 0.0184, 0.9322, 0.726], ["O", 0.6835, 0.6857, 0.7167], ["Hf", 0.7662, 0.5037, 0.8654], ["Mg", 0.7241, 0.7826, 0.8735], ["Hf", 0.0096, 0.5978, 0.7519], ["O", 0.6861, 0.0114, 0.9094], ["Mg", 0.496, 0.6671, 0.691], ["O", 0.6612, 0.8448, 0.6637], ["N", 0.4637, 0.1487, 0.9056], ["Hf", 0.3673, 0.3973, 0.75], ["N", 0.6695, 0.8341, 0.96], ["O", 0.0055, 0.1753, 0.7666], ["O", 0.0039, 0.0162, 0.6636], ["O", 0.2638, 0.6885, 0.84], ["O", 0.1269, 0.8376, 0.8391], ["N", 0.8346, 0.5194, 0.7215], ["O", 0.3438, 0.0226, 0.7819], ["O", 0.7998, 0.688, 0.8475], ["Mg", 0.1806, 0.3181, 0.8754], ["Hf", 0.4945, 0.5522, 0.8189], ["Hf", 0.7099, 0.5853, 0.754], ["N", 0.1884, 0.6767, 0.7256], ["O", 0.8413, 0.1636, 0.962], ["N", 0.3396, 0.6863, 0.6668], ["Mg", 0.3264, 0.9917, 0.9381], ["O", 0.6274, 0.2175, 0.7801], ["Hf", 0.0837, 0.1528, 0.8096], ["O", 0.7128, 0.0918, 0.8445], ["N", 0.1651, 0.9083, 0.9008], ["O", 0.2956, 0.2638, 0.9009], ["O", 0.3487, 0.4731, 0.8508], ["N", 0.6651, 0.3425, 0.6661], ["Hf", 0.2117, 0.0479, 0.7497], ["Hf", 0.3443, 0.6847, 0.759], ["O", 0.188, 0.1563, 0.846], ["Hf", 0.3101, 0.8799, 0.8173], ["Hf", 0.3044, 0.8317, 0.6926], ["O", 0.1586, 0.8377, 0.9623], ["Hf", 0.0485, 0.1687, 0.6963], ["O", 0.8768, 0.9792, 0.8133], ["O", 0.0464, 0.3024, 0.8315], ["O", 0.5453, 0.6966, 0.9053], ["N", 0.1661, 0.846, 0.6652], ["O", 0.5164, 0.5261, 0.6626], ["O", 0.6544, 0.3313, 0.9616], ["Hf", 0.671, 0.997, 0.6921], ["O", 0.8483, 0.8557, 0.9099], ["Mg", 0.1774, 0.5135, 0.6912], ["O", 0.056, 0.9613, 0.7837], ["Mg", 0.8923, 0.265, 0.8649], ["O", 0.5778, 0.4024, 0.8363], ["N", 0.3391, 0.5253, 0.7855], ["O", 0.4804, 0.9798, 0.9622], ["Mg", 0.997, 0.8434, 0.6846], ["O", 0.8465, 0.0346, 0.7173], ["Hf", 0.5187, 0.028, 0.756], ["N", 0.3635, 0.0254, 0.723], ["O", 0.508, 0.0146, 0.6657], ["O", 0.9657, 0.4198, 0.7774], ["O", 0.7052, 0.7575, 0.7753], ["N", 0.9572, 0.5185, 0.8452], ["Hf", 0.8717, 0.942, 0.7594], ["N", 0.6505, 0.4858, 0.9078], ["Hf", 0.1652, 0.4983, 0.9399], ["Hf", 0.8113, 0.4354, 0.9292], ["O", 0.7288, 0.0321, 0.7693], ["O", 0.8321, 0.6604, 0.962], ["O", 0.994, 0.9896, 0.96], ["O", 0.8374, 0.6855, 0.6614], ["O", 0.6835, 0.1706, 0.7203], ["Hf", 0.0986, 0.5075, 0.8183], ["N", 0.524, 0.3847, 0.7212], ["O", 0.3423, 0.1836, 0.6631], ["O", 0.3389, 0.1585, 0.9625], ["O", 0.5456, 0.4508, 0.7811], ["N", 0.4314, 0.0775, 0.8415], ["Hf", 0.1189, 0.7014, 0.8771], ["O", 0.1644, 0.3346, 0.9615], ["N", 0.1866, 0.5385, 0.8945], ["O", 0.3512, 0.5432, 0.7232], ["N", 0.4915, 0.4879, 0.9604], ["Hf", 0.6539, 0.6455, 0.9376], ["Hf", 0.4587, 0.3162, 0.9296], ["Hf", 0.0013, 0.8148, 0.9299], ["O", 0.2888, 0.2245, 0.7832], ["Hf", 0.8504, 0.3693, 0.6903], ["O", 0.7671, 0.3106, 0.8904], ["Hf", 0.8624, 0.235, 0.7542], ["Hf", 0.6644, 0.9341, 0.8146], ["O", 0.3343, 0.6721, 0.961], ["Hf", 0.287, 0.0901, 0.8767], ["Hf", 0.4837, 0.2334, 0.8069]]}, "structure_after_r2scan": {"lattice_angstrom": [[9.228, 5.328, 0.0], [-9.228, 5.328, 0.0], [0.0, 0.0, 43.8]], "sites_fractional": [["Si", 0.0026, 0.504, 0.6265], ["Si", 0.1679, 0.8364, 0.6268], ["Si", 0.0016, 0.0056, 0.6245], ["Si", 0.1667, 0.335, 0.6264], ["Si", 0.3319, 0.6716, 0.6278], ["Si", 0.3325, 0.1696, 0.6249], ["Si", 0.5033, 0.5055, 0.6263], ["Si", 0.6655, 0.8349, 0.6258], ["Si", 0.5011, 0.0028, 0.6262], ["Si", 0.6655, 0.3379, 0.6277], ["Si", 0.8372, 0.6735, 0.6236], ["Si", 0.8338, 0.1708, 0.6253], ["C", 0.1672, 0.67, 0.6114], ["C", 0.3358, 0.0038, 0.6118], ["C", 0.1672, 0.1704, 0.6109], ["C", 0.3344, 0.5032, 0.6132], ["C", 0.5005, 0.8365, 0.6118], ["C", 0.5008, 0.3376, 0.6121], ["C", 0.6677, 0.6707, 0.6112], ["C", 0.8324, 0.0026, 0.6119], ["C", 0.6669, 0.1713, 0.6125], ["C", 0.8331, 0.5027, 0.612], ["C", 0.0028, 0.8395, 0.6108], ["C", 0.0011, 0.3349, 0.6116], ["Si", 0.1669, 0.6672, 0.5687], ["Si", 0.3339, 0.0001, 0.5685], ["Si", 0.1667, 0.1674, 0.568], ["Si", 0.3332, 0.5004, 0.569], ["Si", 0.4995, 0.8336, 0.5686], ["Si", 0.5006, 0.3343, 0.5685], ["Si", 0.6663, 0.6673, 0.568], ["Si", 0.8328, 0.0002, 0.5682], ["Si", 0.6664, 0.1677, 0.5686], ["Si", 0.8331, 0.4999, 0.5686], ["Si", 0.0009, 0.8344, 0.568], ["Si", 0.0004, 0.3335, 0.5684], ["C", 0.1667, 0.5, 0.5539], ["C", 0.3333, 0.8333, 0.5539], ["C", 0.1667, 1.0, 0.5539], ["C", 0.3333, 0.3333, 0.5539], ["C", 0.5, 0.6667, 0.5539], ["C", 0.5, 0.1667, 0.5539], ["C", 0.6667, 0.5, 0.5539], ["C", 0.8333, 0.8333, 0.5539], ["C", 0.6667, 1.0, 0.5539], ["C", 0.8333, 0.3333, 0.5539], ["C", 0.0, 0.6667, 0.5539], ["C", 0.0, 0.1667, 0.5539], ["Si", 0.1667, 0.5, 0.5107], ["Si", 0.3333, 0.8333, 0.5107], ["Si", 0.1667, 1.0, 0.5107], ["Si", 0.3333, 0.3333, 0.5107], ["Si", 0.5, 0.6667, 0.5107], ["Si", 0.5, 0.1667, 0.5107], ["Si", 0.6667, 0.5, 0.5107], ["Si", 0.8333, 0.8333, 0.5107], ["Si", 0.6667, 1.0, 0.5107], ["Si", 0.8333, 0.3333, 0.5107], ["Si", 0.0, 0.6667, 0.5107], ["Si", 0.0, 0.1667, 0.5107], ["C", 0.1667, 0.6667, 0.4963], ["C", 0.3333, 0.0, 0.4963], ["C", 0.1667, 0.1667, 0.4963], ["C", 0.3333, 0.5, 0.4963], ["C", 0.5, 0.8333, 0.4963], ["C", 0.5, 0.3333, 0.4963], ["C", 0.6667, 0.6667, 0.4963], ["C", 0.8333, 0.0, 0.4963], ["C", 0.6667, 0.1667, 0.4963], ["C", 0.8333, 0.5, 0.4963], ["C", 0.0, 0.8333, 0.4963], ["C", 0.0, 0.3333, 0.4963], ["Si", 0.1667, 0.6667, 0.4532], ["Si", 0.3333, 0.0, 0.4532], ["Si", 0.1667, 0.1667, 0.4532], ["Si", 0.3333, 0.5, 0.4532], ["Si", 0.5, 0.8333, 0.4532], ["Si", 0.5, 0.3333, 0.4532], ["Si", 0.6667, 0.6667, 0.4532], ["Si", 0.8333, 0.0, 0.4532], ["Si", 0.6667, 0.1667, 0.4532], ["Si", 0.8333, 0.5, 0.4532], ["Si", 0.0, 0.8333, 0.4532], ["Si", 0.0, 0.3333, 0.4532], ["C", 1.0, 0.5, 0.439], ["C", 0.1667, 0.8333, 0.439], ["C", 0.0, 0.0, 0.439], ["C", 0.1667, 0.3333, 0.439], ["C", 0.3333, 0.6667, 0.439], ["C", 0.3333, 0.1667, 0.439], ["C", 0.5, 0.5, 0.439], ["C", 0.6667, 0.8333, 0.439], ["C", 0.5, 1.0, 0.439], ["C", 0.6667, 0.3333, 0.439], ["C", 0.8333, 0.6667, 0.439], ["C", 0.8333, 0.1667, 0.439], ["Si", 1.0, 0.5, 0.3957], ["Si", 0.1667, 0.8333, 0.3957], ["Si", 0.0, 0.0, 0.3957], ["Si", 0.1667, 0.3333, 0.3957], ["Si", 0.3333, 0.6667, 0.3957], ["Si", 0.3333, 0.1667, 0.3957], ["Si", 0.5, 0.5, 0.3957], ["Si", 0.6667, 0.8333, 0.3957], ["Si", 0.5, 1.0, 0.3957], ["Si", 0.6667, 0.3333, 0.3957], ["Si", 0.8333, 0.6667, 0.3957], ["Si", 0.8333, 0.1667, 0.3957], ["C", 0.1667, 0.6667, 0.3813], ["C", 0.3333, 0.0, 0.3813], ["C", 0.1667, 0.1667, 0.3813], ["C", 0.3333, 0.5, 0.3813], ["C", 0.5, 0.8333, 0.3813], ["C", 0.5, 0.3333, 0.3813], ["C", 0.6667, 0.6667, 0.3813], ["C", 0.8333, 0.0, 0.3813], ["C", 0.6667, 0.1667, 0.3813], ["C", 0.8333, 0.5, 0.3813], ["C", 0.0, 0.8333, 0.3813], ["C", 0.0, 0.3333, 0.3813], ["H", 0.1667, 0.6667, 0.3569], ["H", 0.3333, 0.0, 0.3569], ["H", 0.1667, 0.1667, 0.3569], ["H", 0.3333, 0.5, 0.3569], ["H", 0.5, 0.8333, 0.3569], ["H", 0.5, 0.3333, 0.3569], ["H", 0.6667, 0.6667, 0.3569], ["H", 0.8333, 0.0, 0.3569], ["H", 0.6667, 0.1667, 0.3569], ["H", 0.8333, 0.5, 0.3569], ["H", 0.0, 0.8333, 0.3569], ["H", 0.0, 0.3333, 0.3569], ["Si", 0.9961, 0.4934, 0.9986], ["Si", 0.1634, 0.8293, 0.0001], ["Si", 0.9983, 0.995, 0.9984], ["Si", 0.165, 0.3285, 0.9996], ["Si", 0.3333, 0.665, 0.001], ["Si", 0.3328, 0.162, 0.9999], ["Si", 0.4964, 0.493, 0.999], ["Si", 0.6692, 0.8311, 0.999], ["Si", 0.4965, 0.9945, 0.0005], ["Si", 0.6614, 0.3276, 0.9998], ["Si", 0.8314, 0.6609, 0.0006], ["Si", 0.8339, 0.1631, 0.9993], ["C", 0.1642, 0.6628, 0.0136], ["C", 0.3308, 0.9953, 0.0145], ["C", 0.1651, 0.1619, 0.0131], ["C", 0.3315, 0.4969, 0.014], ["C", 0.5006, 0.8304, 0.0143], ["C", 0.4973, 0.3284, 0.0146], ["C", 0.6651, 0.6623, 0.0139], ["C", 0.8343, 0.9975, 0.0139], ["C", 0.6652, 0.1623, 0.0133], ["C", 0.8306, 0.4945, 0.0138], ["C", 0.9974, 0.8295, 0.014], ["C", 0.9989, 0.3297, 0.0141], ["Si", 0.166, 0.6657, 0.0571], ["Si", 0.3329, 0.9992, 0.0575], ["Si", 0.166, 0.1657, 0.0569], ["Si", 0.333, 0.4994, 0.0572], ["Si", 0.5003, 0.8327, 0.0574], ["Si", 0.4996, 0.3326, 0.0574], ["Si", 0.6663, 0.6659, 0.0571], ["Si", 0.8338, 0.9996, 0.0571], ["Si", 0.6664, 0.1659, 0.057], ["Si", 0.8328, 0.4988, 0.0572], ["Si", 0.9993, 0.833, 0.0573], ["Si", 0.9998, 0.3328, 0.0571], ["C", 0.1667, 0.5, 0.0717], ["C", 0.3333, 0.8333, 0.0717], ["C", 0.1667, 1.0, 0.0717], ["C", 0.3333, 0.3333, 0.0717], ["C", 0.5, 0.6667, 0.0717], ["C", 0.5, 0.1667, 0.0717], ["C", 0.6667, 0.5, 0.0717], ["C", 0.8333, 0.8333, 0.0717], ["C", 0.6667, 1.0, 0.0717], ["C", 0.8333, 0.3333, 0.0717], ["C", 0.0, 0.6667, 0.0717], ["C", 0.0, 0.1667, 0.0717], ["Si", 0.1667, 0.5, 0.115], ["Si", 0.3333, 0.8333, 0.115], ["Si", 0.1667, 1.0, 0.115], ["Si", 0.3333, 0.3333, 0.115], ["Si", 0.5, 0.6667, 0.115], ["Si", 0.5, 0.1667, 0.115], ["Si", 0.6667, 0.5, 0.115], ["Si", 0.8333, 0.8333, 0.115], ["Si", 0.6667, 1.0, 0.115], ["Si", 0.8333, 0.3333, 0.115], ["Si", 0.0, 0.6667, 0.115], ["Si", 0.0, 0.1667, 0.115], ["C", 0.1667, 0.6667, 0.1294], ["C", 0.3333, 0.0, 0.1294], ["C", 0.1667, 0.1667, 0.1294], ["C", 0.3333, 0.5, 0.1294], ["C", 0.5, 0.8333, 0.1294], ["C", 0.5, 0.3333, 0.1294], ["C", 0.6667, 0.6667, 0.1294], ["C", 0.8333, 0.0, 0.1294], ["C", 0.6667, 0.1667, 0.1294], ["C", 0.8333, 0.5, 0.1294], ["C", 0.0, 0.8333, 0.1294], ["C", 0.0, 0.3333, 0.1294], ["Si", 0.1667, 0.6667, 0.1725], ["Si", 0.3333, 0.0, 0.1725], ["Si", 0.1667, 0.1667, 0.1725], ["Si", 0.3333, 0.5, 0.1725], ["Si", 0.5, 0.8333, 0.1725], ["Si", 0.5, 0.3333, 0.1725], ["Si", 0.6667, 0.6667, 0.1725], ["Si", 0.8333, 0.0, 0.1725], ["Si", 0.6667, 0.1667, 0.1725], ["Si", 0.8333, 0.5, 0.1725], ["Si", 0.0, 0.8333, 0.1725], ["Si", 0.0, 0.3333, 0.1725], ["C", 1.0, 0.5, 0.1867], ["C", 0.1667, 0.8333, 0.1867], ["C", 0.0, 0.0, 0.1867], ["C", 0.1667, 0.3333, 0.1867], ["C", 0.3333, 0.6667, 0.1867], ["C", 0.3333, 0.1667, 0.1867], ["C", 0.5, 0.5, 0.1867], ["C", 0.6667, 0.8333, 0.1867], ["C", 0.5, 1.0, 0.1867], ["C", 0.6667, 0.3333, 0.1867], ["C", 0.8333, 0.6667, 0.1867], ["C", 0.8333, 0.1667, 0.1867], ["Si", 1.0, 0.5, 0.2299], ["Si", 0.1667, 0.8333, 0.2299], ["Si", 0.0, 0.0, 0.2299], ["Si", 0.1667, 0.3333, 0.2299], ["Si", 0.3333, 0.6667, 0.2299], ["Si", 0.3333, 0.1667, 0.2299], ["Si", 0.5, 0.5, 0.2299], ["Si", 0.6667, 0.8333, 0.2299], ["Si", 0.5, 1.0, 0.2299], ["Si", 0.6667, 0.3333, 0.2299], ["Si", 0.8333, 0.6667, 0.2299], ["Si", 0.8333, 0.1667, 0.2299], ["C", 0.1667, 0.6667, 0.2443], ["C", 0.3333, 0.0, 0.2443], ["C", 0.1667, 0.1667, 0.2443], ["C", 0.3333, 0.5, 0.2443], ["C", 0.5, 0.8333, 0.2443], ["C", 0.5, 0.3333, 0.2443], ["C", 0.6667, 0.6667, 0.2443], ["C", 0.8333, 0.0, 0.2443], ["C", 0.6667, 0.1667, 0.2443], ["C", 0.8333, 0.5, 0.2443], ["C", 0.0, 0.8333, 0.2443], ["C", 0.0, 0.3333, 0.2443], ["H", 0.1667, 0.6667, 0.2688], ["H", 0.3333, 0.0, 0.2688], ["H", 0.1667, 0.1667, 0.2688], ["H", 0.3333, 0.5, 0.2688], ["H", 0.5, 0.8333, 0.2688], ["H", 0.5, 0.3333, 0.2688], ["H", 0.6667, 0.6667, 0.2688], ["H", 0.8333, 0.0, 0.2688], ["H", 0.6667, 0.1667, 0.2688], ["H", 0.8333, 0.5, 0.2688], ["H", 0.0, 0.8333, 0.2688], ["H", 0.0, 0.3333, 0.2688], ["O", 0.8225, 0.1643, 0.664], ["N", 0.482, 0.8682, 0.7884], ["O", 0.2605, 0.2252, 0.7199], ["O", 0.159, 0.3241, 0.6646], ["O", 0.9864, 0.1867, 0.8969], ["N", 0.9419, 0.6172, 0.9035], ["Hf", 0.7031, 0.542, 0.691], ["Hf", 0.8745, 0.0466, 0.93], ["N", 0.997, 0.4891, 0.6647], ["Hf", 0.4537, 0.2282, 0.6974], ["O", 0.185, 0.6645, 0.7864], ["N", 0.5858, 0.7572, 0.8433], ["Hf", 0.566, 0.0588, 0.8806], ["O", 0.5184, 0.8564, 0.7221], ["N", 0.9933, 0.4871, 0.959], ["N", 0.4037, 0.8453, 0.8943], ["O", 0.012, 0.3203, 0.7149], ["Hf", 0.5164, 0.8432, 0.9353], ["O", 0.9126, 0.6373, 0.7794], ["Hf", 0.4013, 0.6652, 0.8745], ["Mg", 0.9377, 0.7731, 0.8138], ["O", 0.0446, 0.9577, 0.7209], ["O", 0.7679, 0.7183, 0.7228], ["Hf", 0.7643, 0.4832, 0.8662], ["Mg", 0.785, 0.8205, 0.8654], ["Hf", 0.0194, 0.5747, 0.7522], ["O", 0.6838, 0.0016, 0.9102], ["Mg", 0.4834, 0.6557, 0.6891], ["O", 0.66, 0.8354, 0.6644], ["N", 0.4636, 0.1406, 0.9054], ["Hf", 0.3813, 0.4036, 0.7532], ["N", 0.676, 0.8324, 0.9599], ["O", 0.0359, 0.1604, 0.7642], ["O", 0.0047, 0.0145, 0.6626], ["O", 0.264, 0.6751, 0.841], ["O", 0.1177, 0.8152, 0.8378], ["N", 0.8415, 0.4992, 0.723], ["O", 0.3272, 0.997, 0.782], ["O", 0.7773, 0.6545, 0.8434], ["Mg", 0.1881, 0.3309, 0.8775], ["Hf", 0.5274, 0.5565, 0.8226], ["Hf", 0.7217, 0.5618, 0.7582], ["N", 0.1992, 0.6838, 0.7261], ["O", 0.8426, 0.1605, 0.9621], ["N", 0.3347, 0.6808, 0.6667], ["Mg", 0.3267, 0.9854, 0.9381], ["O", 0.6082, 0.2015, 0.7838], ["Hf", 0.0795, 0.1262, 0.8103], ["O", 0.7195, 0.0885, 0.8448], ["N", 0.1645, 0.9, 0.9003], ["O", 0.2942, 0.2535, 0.8992], ["O", 0.3691, 0.4747, 0.852], ["N", 0.6594, 0.3414, 0.6689], ["Hf", 0.2167, 0.0456, 0.7501], ["Hf", 0.3601, 0.6865, 0.7597], ["O", 0.2419, 0.1533, 0.8358], ["Hf", 0.3069, 0.8611, 0.8169], ["Hf", 0.3103, 0.8339, 0.6922], ["O", 0.1579, 0.835, 0.9624], ["Hf", 0.0685, 0.1632, 0.6964], ["O", 0.8952, 0.9616, 0.8284], ["O", 0.0642, 0.2874, 0.8326], ["O", 0.5155, 0.6711, 0.9109], ["N", 0.1704, 0.8444, 0.6652], ["O", 0.5272, 0.5223, 0.6644], ["O", 0.6548, 0.3244, 0.962], ["Hf", 0.672, 0.9939, 0.6918], ["O", 0.8462, 0.845, 0.9088], ["Mg", 0.1744, 0.5089, 0.6911], ["O", 0.0371, 0.9347, 0.7808], ["Mg", 0.8961, 0.258, 0.8654], ["O", 0.5724, 0.3736, 0.8409], ["N", 0.3761, 0.5397, 0.7868], ["O", 0.48, 0.9763, 0.9628], ["Mg", 0.0023, 0.845, 0.6833], ["O", 0.8572, 0.0352, 0.7157], ["Hf", 0.5245, 0.0334, 0.7567], ["N", 0.3825, 0.0432, 0.7229], ["O", 0.51, 0.0026, 0.6651], ["O", 0.9803, 0.3945, 0.7774], ["O", 0.7295, 0.7408, 0.7807], ["N", 0.9571, 0.4927, 0.8463], ["Hf", 0.8656, 0.9042, 0.752], ["N", 0.6545, 0.4762, 0.9088], ["Hf", 0.1697, 0.496, 0.9402], ["Hf", 0.8126, 0.4265, 0.9302], ["O", 0.7608, 0.0156, 0.7717], ["O", 0.8339, 0.6563, 0.962], ["O", 0.9935, 0.9845, 0.9601], ["O", 0.8422, 0.6889, 0.6612], ["O", 0.7022, 0.1604, 0.724], ["Hf", 0.1022, 0.4908, 0.8193], ["N", 0.5488, 0.4215, 0.7247], ["O", 0.3286, 0.1775, 0.6621], ["O", 0.3399, 0.1548, 0.9626], ["O", 0.5543, 0.4366, 0.7856], ["N", 0.4285, 0.0489, 0.8428], ["Hf", 0.1233, 0.6941, 0.8772], ["O", 0.1668, 0.3328, 0.962], ["N", 0.1886, 0.5254, 0.8946], ["O", 0.3546, 0.5401, 0.724], ["N", 0.4967, 0.4825, 0.9604], ["Hf", 0.6542, 0.6409, 0.9365], ["Hf", 0.4571, 0.3092, 0.9292], ["Hf", 0.0009, 0.8068, 0.9297], ["O", 0.2938, 0.216, 0.7801], ["Hf", 0.8462, 0.3541, 0.6906], ["O", 0.7682, 0.2997, 0.8919], ["Hf", 0.8884, 0.214, 0.7527], ["Hf", 0.6757, 0.9321, 0.8156], ["O", 0.3332, 0.6693, 0.9621], ["Hf", 0.2905, 0.0824, 0.8764], ["Hf", 0.4597, 0.2132, 0.811]]}, "definitions": "The barrier for holes is the channel's valence edge less the insulator's, and that for electrons is the insulator's conduction edge less the channel's. By our own rule, the glass's valence edge passes over one filled level for every 20 anions, which in oxides usually puts it 0.2 to 0.7 eV under the highest, and with nitrogen can put it further. Its conduction edge passes over up to as many empty levels that are spread over fewer than ten atoms.", "run_times": ["r²SCAN and HSE06 on the channel's crystal (8 atoms): 8 s on 16 vCPUs (Intel Xeon).", "melt, quench and vibrations of the glass with PET-MAD, 6 runs (103 atoms): 2,665 to 5,043 s each on 4 vCPUs (AMD EPYC).", "r²SCAN relaxation of the glass in the DFT code, 6 runs (103 atoms): 160 to 564 s each on 16 vCPUs (AMD EPYC, Intel Xeon).", "levels of the glass in the DFT code, once with HSE06 and twice with dielectric-dependent PBE0, 6 runs (103 atoms): 505 to 885 s each on 16 vCPUs (AMD EPYC, Intel Xeon).", "melt and quench of the insulator on the channel with PET-MAD, 10 runs (281 atoms): 1,084 to 1,860 s each on 16 vCPUs (AMD EPYC).", "r²SCAN relaxation of the stack in the DFT code, 10 runs (377 atoms): 238 to 1,096 s each on 16 vCPUs (Intel Xeon)."]}